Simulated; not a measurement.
{"formula": "BeCdSn2P4", "space_group": "I-4", "property": "infrared spectrum", "method": {"name": "r²SCAN, from the harmonic vibrations at Γ and the Born charges", "program": "dft", "known_error": "In our tests of r²SCAN on 200 measured infrared and Raman lines of 41 crystals, half of the frequencies were within 1.6% and nine in ten within 7%, soft ones worst, but no intensity was compared with a measurement."}, "notes": ["By symmetry, the optical modes are 3A, seen in Raman spectra alone; and 6B + 6E, seen in both Raman and infrared spectra.", "Only a few kinds of bond are examined in naming a mode's motion, so it may also stretch others.", "The lines are at their harmonic, transverse frequencies. Stability away from Γ wasn't calculated. Intensities are areas, averaged over directions and for a mole of the formula as it's written. A relative one has the largest as 100, and is null where symmetry forbids the line. Brackets give the direction of the field that is absorbed. Only the main shares of the kinetic energy are given.", "The values leave out spin–orbit coupling.", "The remaining notes are on the crystal's structure and ground state.", "The gap in r²SCAN is typically 20 to 30% too narrow, by our tests."], "structure": {"cell": {"a": 5.638, "c": 11.347}, "sites": [["Be", "2a", 0, 0, 0], ["Cd", "2c", 0, 0.5, 0.25], ["Sn", "2b", 0, 0, 0.5], ["Sn", "2d", 0, 0.5, 0.75], ["P", "8g", 0.2232, 0.2279, 0.8858]], "relaxed_in": "r²SCAN", "starting_structure": "a calculated one from the Open Quantum Materials Database"}, "values": {"infrared_active_lines": 12, "strongest_line_cm-1": 478, "its_intensity_km_per_mol": 1031, "total_intensity_km_per_mol": 2829, "highest_polar_longitudinal_frequency_cm-1": 528, "lines": [{"frequency_cm-1": 82, "symmetry": "E (⊥ c)", "relative_intensity": 0, "raman_active": true, "kinetic_energy": "Sn 43%, Cd 39%, P 16%"}, {"frequency_cm-1": 88, "symmetry": "B (∥ c)", "relative_intensity": 0, "raman_active": true, "kinetic_energy": "Cd 58%, Sn 33%"}, {"frequency_cm-1": 117, "symmetry": "E (⊥ c)", "relative_intensity": 1, "raman_active": true, "kinetic_energy": "Sn 61%, Cd 25%"}, {"frequency_cm-1": 131, "symmetry": "B (∥ c)", "relative_intensity": 1, "raman_active": true, "kinetic_energy": "Sn 77%, P 16%"}, {"frequency_cm-1": 248, "symmetry": "E (⊥ c)", "relative_intensity": 30, "raman_active": true, "kinetic_energy": "P 60%, Sn 18%"}, {"frequency_cm-1": 255, "symmetry": "B (∥ c)", "relative_intensity": 28, "raman_active": true, "kinetic_energy": "P 55%, Sn 21%"}, {"frequency_cm-1": 291, "symmetry": "A", "relative_intensity": null, "raman_active": true, "kinetic_energy": "P 100%", "motion": "stretches Be–P symmetrically"}, {"frequency_cm-1": 304, "symmetry": "A", "relative_intensity": null, "raman_active": true, "kinetic_energy": "P 100%", "motion": "turns BeP₄ groups"}, {"frequency_cm-1": 305, "symmetry": "E (⊥ c)", "relative_intensity": 31, "raman_active": true, "kinetic_energy": "P 82%", "motion": "stretches Sn–P and Cd–P"}, {"frequency_cm-1": 321, "symmetry": "B (∥ c)", "relative_intensity": 19, "raman_active": true, "kinetic_energy": "P 88%", "motion": "bends BeP₄ groups"}, {"frequency_cm-1": 332, "symmetry": "E (⊥ c)", "relative_intensity": 25, "raman_active": true, "kinetic_energy": "P 85%", "motion": "stretches Sn–P"}, {"frequency_cm-1": 336, "symmetry": "A", "relative_intensity": null, "raman_active": true, "kinetic_energy": "P 100%", "motion": "stretches Sn–P"}, {"frequency_cm-1": 360, "symmetry": "B (∥ c)", "relative_intensity": 2, "raman_active": true, "kinetic_energy": "P 88%", "motion": "bends BeP₄ groups"}, {"frequency_cm-1": 478, "symmetry": "E (⊥ c)", "relative_intensity": 100, "raman_active": true, "kinetic_energy": "Be 82%, P 18%", "motion": "stretches Be–P antisymmetrically"}, {"frequency_cm-1": 517, "symmetry": "B (∥ c)", "relative_intensity": 37, "raman_active": true, "kinetic_energy": "Be 82%, P 18%", "motion": "stretches Be–P antisymmetrically"}]}, "ground_state": {"method": "r²SCAN", "program": "dft", "energy_above_hull_meV_per_atom": 28, "magnetic_order": "none"}, "notes_on_the_results": {"notes": ["The Born charges, as means over directions and each element's atoms, are 1.42 for Be, 1.86 for Cd, 2.62 for Sn and −2.13 for P."]}, "run_times": {"this_property": ["r²SCAN DFPT Γ-point phonons, permittivity and Born charges with their ground state (8 atoms, 128 k-points, 432-point k-mesh for the density and further k-points of its own for the field's response): 75 s on 16 vCPUs (AMD EPYC)."]}}